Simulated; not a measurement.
{"formula": "Zn2PaBr8", "space_group": "C2/m", "property": "band gap", "method": {"name": "HSE06, without phonons or spin–orbit coupling", "program": "dft", "known_error": "We have no test on such magnets, and in our tests on four magnetic dioxides of actinides HSE06 missed the measured gap by 0.3 eV on average."}, "notes": ["Spin–orbit coupling, which is left out, splits a partly filled f shell, and may change this gap markedly.", "Coordinates of k are in the reciprocal axes of the conventional cell.", "The remaining notes are on the crystal's structure and ground state.", "Few compounds of Pa have been made, so a missing competing phase is likelier than usual.", "A partly filled 5f shell has several states in r²SCAN, and a calculation can end in one that is up to 0.1 eV per atom above the lowest, with another gap and another ranking of the magnetic orders.", "r²SCAN puts the filled 5f levels of protactinium too high and the empty ones too low, so the real gap may be much wider than r²SCAN's, as it was by 1.5 to 2 eV in our tests of three dioxides.", "r²SCAN+rVV10 can choose the wrong magnetic order, or give one to a crystal that really has none."], "caution": "The crystal's structure or ground state is in some doubt; see the notes after the results.", "structure": {"cell": {"a": 7.239, "b": 11.282, "c": 10.118, "beta": 105.61}, "sites": [["Zn", "4i", 0.0471, 0, 0.6611], ["Pa", "2a", 0, 0, 0], ["Br", "4i", 0.2576, 0, 0.514], ["Br", "4i", 0.3729, 0, 0.1476], ["Br", "8j", 0.0819, 0.1706, 0.8121]], "relaxed_in": "r²SCAN+rVV10", "starting_structure": "a calculated one from the Alexandria database"}, "values": {"band_gap_eV": 3.26, "gap_type": "direct", "valence_top_at": "zone-boundary point k = (0, 0, 0.5)", "conduction_bottom_at": "zone-boundary point k = (0, 0, 0.5)", "least_direct_gap_eV": 3.26, "band_gap_with_spin_orbit_eV": null}, "ground_state": {"method": "r²SCAN+rVV10", "program": "dft", "energy_above_hull_meV_per_atom": 62, "band_gap_eV": 1.15, "band_gap_with_spin_orbit_eV": 0.98, "magnetic_order": "ferromagnetic", "kind_of_order_is_decided_in_this_method": false}, "notes_on_the_results": {"notes": ["Both edges belong to the majority spin.", "HSE06 with spin–orbit coupling isn't set up here for magnets. The change that the coupling makes in r²SCAN+rVV10 would leave a gap of 3.09 eV, but what it does to this partly filled shell there needn't hold in HSE06.", "The remaining notes are on the crystal's structure and ground state.", "The ground state's moments on protactinium are the spins alone, without the orbital moments that spin–orbit coupling brings. The real moments on protactinium, and their order, may be quite different, or they may vanish.", "The magnetic order is undecided, since the lowest states are too close to rank with confidence."]}, "run_times": {"this_property": ["HSE06 single point with band energies, 2 runs (11 atoms, 18 k-points, bands at 4 k-points, spin-polarised): 2.1 to 4.2 min each on 16 vCPUs.", "PBEsol+U single point, 2 runs (11 atoms, 8 k-points, spin-polarised): 17 to 22 s each on 4 vCPUs (Intel Xeon).", "PBEsol+U search for the lowest filling of the orbitals (11 atoms, 8 k-points, spin-polarised, light settings): 45 s on 4 vCPUs (Intel Xeon).", "Together these used 1.8 vCPU-hours."]}}